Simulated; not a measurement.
{"formula": "Ag2CdSnSe2S2", "space_group": "Fmm2", "property": "surface energy and band edges", "of": {"face": "(1 1 3)", "terminations": ["half a plane of Ag, with S at 0.35 Å beneath it as cut", "half a plane of Ag, with Se at 0.54 Å and Sn at 0.97 Å beneath it as cut"]}, "method": {"name": "r²SCAN+rVV10 on a slab", "program": "dft"}, "notes": ["The cut leaves half of one plane on each side, and a face that ends in a whole plane can have very different values.", "The cut breaks 3.2 Ag–S (2.51 Å), 3.2 Ag–Se (2.65 Å), 1.6 Cd–S (2.56 Å) and 1.6 Sn–Se (2.54 Å) bonds per nm², for the two new faces together.", "The slab's two sides differ, so its energy and stress are their means, and any pair of numbers is in the order of the terminations.", "The slab is bare and stoichiometric. A learned potential (PET-OMat) chose its cut.", "The values leave out spin–orbit coupling.", "The remaining notes are on the crystal's structure and ground state.", "r²SCAN+rVV10 puts Cu's and Ag's filled d levels too high, so such a compound's gap is typically 0.6 to 1.1 eV too narrow, and can close."], "caution": "Some of these results are doubtful; see the notes after them.", "structure": {"cell": {"a": 8.147, "b": 8.372, "c": 12.096}, "sites": [["Ag", "8b", 0.25, 0.25, 0], ["Cd", "4a", 0, 0, 0.2307], ["Sn", "4a", 0, 0, 0.7364], ["Se", "8c", 0, 0.2445, 0.8604], ["S", "8d", 0.2376, 0, 0.6143]], "relaxed_in": "r²SCAN+rVV10", "starting_structure": "a calculated one from the Open Quantum Materials Database", "slab": {"atoms": 96, "thickness_A": 19.9, "surface_cell": {"a": 10.98, "b": 11.68, "gamma": 75.9}}}, "values": {"mean_surface_energy_J_per_m2": null, "ionisation_energy_eV": null, "electron_affinity_eV": null}, "ground_state": {"method": "r²SCAN+rVV10", "program": "dft", "energy_above_hull_meV_per_atom": 24, "magnetic_order": "none"}, "notes_on_the_results": {"notes": ["As cut, the slab has an electric field inside, from a polar cut or from charge that passes between its sides, and it wasn't relaxed. Another termination of this face needn't have one. Such a field tilts a slab's levels, and makes its energy depend on its thickness. So its figures are unreliable, and none is given as a value."], "on_the_method": {"known_error": "None applies, since it gives no value."}}, "run_times": {"this_property": ["The learned potential PET-OMat, first guess at the structure, which DFT may not use (8 atoms): 12 s on 4 vCPUs (AMD EPYC).", "The learned potential PET-OMat, screening and relaxations of candidate slabs, 4 runs (at most 128 atoms): from 51 s (1 face) to 2.5 min (13 faces) on 16 vCPUs (Intel Xeon), summing to 5.4 min.", "r²SCAN+rVV10 single point, 29 runs: from 12 s (8 atoms, 160 k-points) to 11 min (96 atoms, 25 k-points, cell with vacuum) on 16 vCPUs (AMD EPYC), summing to 59 min.", "r²SCAN+rVV10 single point, 4 runs: from 24 s (8 atoms, 150 k-points) to 71 s (16 atoms, 80 k-points) on 4 vCPUs (AMD EPYC), summing to 2.8 min.", "r²SCAN+rVV10 relaxation in a fixed cell, 6 runs (cell with vacuum): from 58 s (32 atoms, 12 k-points, 6 steps) to 2.5 min (64 atoms, 8 k-points, 7 steps) on 16 vCPUs (AMD EPYC), summing to 10 min.", "r²SCAN+rVV10 single point with band energies, 3 runs (cell with vacuum): from 2.1 min (48 atoms, 16 k-points, bands at 16 k-points) to 4.2 min (64 atoms, 10 k-points, bands at 22 k-points) on 16 vCPUs (AMD EPYC), summing to 8.9 min.", "r²SCAN+rVV10 single point with band energies, 2 runs (8 atoms, bands at 1 k-point): 14 s (75 k-points) and 18 s (5×5×5 k-mesh) on 4 vCPUs (AMD EPYC).", "HSE06 single point with band energies (8 atoms, 75 k-points, bands at 1 k-point): 44 s on 16 vCPUs (AMD EPYC).", "HSE06 single point, 4 runs: from 48 s (8 atoms, 75 k-points) to 22 min (32 atoms, 6 k-points, cell with vacuum) on 16 vCPUs (AMD EPYC), summing to 57 min.", "Together these used 38 vCPU-hours.", "These runs were for 6 cuts of its faces together."]}}